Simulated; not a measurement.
{"formula": "RuOF2", "space_group": "Immm", "property": "orbital make-up of the electronic states", "method": {"name": "r²SCAN+rVV10, with Löwdin's projections of the states", "program": "our DFT code", "known_error": "In our tests on 61 crystals, our DFT code and VASP agreed within 0.05 eV on a centre and 1 point on a share nine times in ten, but another choice of orbitals often changes a share by 10 to 60% of itself, and typically moves a centre by 0.1 eV, or by 0.3 for an early metal's d and 0.7 for a metal's p."}, "notes": ["Our DFT code projects the states on free atoms' orbitals, made orthogonal by Löwdin's method, and our own script averages over energy, so counts and shares are approximate.", "A shell's centre is the mean energy of the middle 80% of its filled states, over all its element's atoms, and its marks are the means around their 10% and 90% points. Its count includes its share of the bonds, so a formally empty shell has one too.", "What a shell has below the lowest energy that is counted, as in the 2s bands of N, O and F, is left out, so its count can be short.", "Energies are from the valence-band top, and states are counted down to −12 eV. A shell may have gaps between its marks, so its centre is a mean and needn't be a level. Weight in a distant band can pull a mark far out, and the centre too.", "The shares of the highest filled and the lowest empty state are means over any states that are degenerate with them. Those within 0.3 eV can differ, since a flatter band nearby can outweigh that state.", "The rest of the states lies in shells that aren't named, such as most elements' outer s, or in no orbital, as between the atoms. Most metals' empty p shells aren't projected on, so their neighbours' counts and shares take in part of that weight.", "The remaining notes are on the crystal's structure and ground state.", "Without a U, the gap in r²SCAN+rVV10 of a compound with moments on an open d shell can be several times too narrow.", "r²SCAN+rVV10 can choose the wrong magnetic order, or give one to a crystal that really has none."], "caution": "The crystal's structure or ground state is in some doubt; see the notes after the results.", "values": {"filled_shells": {"Ru 4d": {"electrons_per_atom": 5.8, "centre_eV": -3.37, "lower_mark_eV": -7.5, "upper_mark_eV": -0.6}, "O 2p": {"electrons_per_atom": 4.7, "centre_eV": -4.56, "lower_mark_eV": -7.7, "upper_mark_eV": -1.9}, "F 2p": {"electrons_per_atom": 5.5, "centre_eV": -5.53, "lower_mark_eV": -7.3, "upper_mark_eV": -3.2}}, "shares_within_0.3_eV_of_the_valence_band_top_percent": {"Ru 4d": 55, "O 2p": 37, "F 2p": 5, "the rest": 2}, "shares_within_0.3_eV_of_the_conduction_band_bottom_percent": {"Ru 4d": 62, "O 2p": 32, "F 2p": 4, "the rest": 3}, "shares_of_the_highest_filled_state_percent": {"Ru 4d": 53, "O 2p": 40, "F 2p": 5, "the rest": 2}, "shares_of_the_lowest_empty_state_percent": {"Ru 4d": 64, "O 2p": 29, "F 2p": 4, "the rest": 3}}, "structure": {"cell": {"a": 3.139, "b": 3.636, "c": 8.354}, "sites": [["Ru", "2a", 0, 0, 0], ["O", "2d", 0.5, 0, 0.5], ["F", "4j", 0.5, 0, 0.1519]], "relaxed_in": "r²SCAN+rVV10", "starting_structure": "a calculated one from the Open Quantum Materials Database"}, "ground_state": {"method": "r²SCAN+rVV10", "program": "our DFT code", "energy_above_hull_meV_per_atom": 32, "magnetic_order": "antiferromagnetic"}, "notes_on_the_results": {"notes": ["The remaining notes are on the crystal's structure and ground state.", "The ground state leaves out spin–orbit coupling, which is strong on Ru, and can change or remove the moments, and with them the order and any gap."]}, "run_times": {"this_property": ["Our DFT code, r²SCAN+rVV10 single point with density of states (8 atoms, 294 k-points, 2,352-point k-mesh for the density of states, spin-polarised): 25 s on 16 vCPUs (AMD EPYC)."]}}